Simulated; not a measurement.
{"formula": "Cs5Nb2S4Br9", "space_group": "Immm", "property": "lattice thermal conductivity", "of": {"temperature_K": 600}, "method": {"name": "the phonons' Boltzmann equation with three-phonon, four-phonon and isotope scattering, and wave-like tunnelling between branches, on forces from r²SCAN+rVV10", "program": "The DFT code, phono3py 4.13 and FourPhonon 1.3, with our own scripts for the force constants", "known_error": "In our tests near 300 K, some in PBEsol, crystals that were too anharmonic for this method or had imaginary modes came out at 0.3 to 4 times the measured value."}, "notes": ["The crystal is taken as perfectly ordered, and any mixing of its elements on one kind of site, as in a solid solution, would usually lower the conductivity, and greatly if their masses differ widely.", "An element's sites are numbered in the order in which the structure lists them.", "Wavevectors q are in the reciprocal axes of the conventional cell.", "The remaining notes are on the crystal's structure and ground state.", "The gap in r²SCAN+rVV10 is typically 20 to 30% too narrow, by our tests."], "caution": "Some of these results are doubtful; see the notes after them.", "values": {"conductivity_W_per_m_K": null}, "structure": {"cell": {"a": 7.421, "b": 10.999, "c": 16.465}, "sites": [["Cs", "2a", 0, 0, 0], ["Cs", "8l", 0, 0.2754, 0.3409], ["Nb", "4j", 0.5, 0, 0.4122], ["S", "8n", 0.2389, 0.4085, 0], ["Br", "2b", 0, 0.5, 0.5], ["Br", "8l", 0, 0.2525, 0.1282], ["Br", "8m", 0.2547, 0, 0.2914]], "relaxed_in": "r²SCAN+rVV10", "starting_structure": "a calculated one from the Materials Project"}, "ground_state": {"method": "r²SCAN+rVV10", "program": "dft", "energy_above_hull_meV_per_atom": 0, "magnetic_order": "none"}, "notes_on_the_results": {"notes": ["The conductivity isn't settled, since at 600 K the calculated widths of its phonons are on average 10.2% of their frequencies, and we trust this perturbation theory only up to 8%. Without four-phonon scattering, whose calculated rates are unsure once they are so high, the mean width would be 5.8%. The fitted force constants give no imaginary phonon.", "The solution itself came to 0.32 W/(m K), as a mean over directions. That and the figures below may be far off, and count as no values. In our tests, crystals that were too anharmonic mostly came out at 0.4 to 0.9 times their measured conductivities, but CuI at 4 times. The force constants were fitted to the forces in 70 randomly displaced supercells, with Born charges found by perturbation theory with r²SCAN.", "By direction, the solution came to 0.33 W/(m K) along a, 0.32 along b and 0.30 along c.", "The heat capacity is 1.21 MJ/(m³ K). In displacements as large as classical thermal motion's, the cubic forces are 28% of the harmonic ones. The strongest bonds set that figure, which says little of a loosely held atom. Over all the modes, most of which carry little heat, the phonons' widths are on average 10.2% of their frequencies, and would be 5.8% without four-phonon scattering. Four-phonon collisions make 21% of the scattering of those that carry the heat.", "Half of the heat is carried by phonons below 22 cm⁻¹, and nine tenths below 54, in a spectrum that reaches 589 and whose widest gap runs from 348 to 579. Half is carried by free paths of over 4.2 nm, in modes that hold 1.2% of the heat capacity. Half is carried by phonons that are faster than 1.2 km/s, and half by those that live longer than 3.4 ps. These medians follow whichever modes still carry the heat, so more scattering can raise them.", "By frequency, in steps of 10 cm⁻¹ from zero, the shares of the heat are 8, 39, 21, 15, 4, 3, 2 and 2%, with 5% above 80. By branch, counted from the lowest at each wavevector, the first 6 carry 24, 23, 19, 9, 4 and 5%, and the other 54 together 16%.", "These are the 8 modes with the largest shares of the heat on this mesh of 270 wavevectors, each with its number of equivalent wavevectors, its frequency, speed and lifetime, and their joint share: branch 3 at q = (0, 0, 1/3), ×2, 17 cm⁻¹, 2.3 km/s, 11 ps, 3.0%; branch 2 at q = (1/9, 1/5, 1/3), ×8, 15 cm⁻¹, 1.9 km/s, 5.6 ps, 2.9%; branch 3 at q = (0, 1/5, 0), ×2, 16 cm⁻¹, 2.4 km/s, 9.7 ps, 2.6%; branch 2 at q = (1/9, 0, 1/3), ×4, 13 cm⁻¹, 1.8 km/s, 7.2 ps, 2.0%; branch 1 at q = (1/9, 0, 0), ×2, 5 cm⁻¹, 0.99 km/s, 54 ps, 2.0%; branch 3 at q = (1/9, 1/5, 0), ×4, 18 cm⁻¹, 2.1 km/s, 5.5 ps, 1.9%; branch 1 at q = (1/9, 1/5, 1/3), ×8, 12 cm⁻¹, 1.1 km/s, 10 ps, 1.8%; branch 3 at q = (1/9, 0, 0), ×2, 13 cm⁻¹, 2.6 km/s, 7.4 ps, 1.8%. The modes nearest Γ also stand for the longer waves that the mesh misses, so their shares, and those of the lowest frequencies, depend on the mesh. The four-phonon rates are sampled at random, so the lifetime and share of a mode that is scattered mostly that way can be far off.", "It would be 63% higher without four-phonon scattering, the same with one isotope of each element, and the same by relaxation times. The rise without four-phonon scattering is more than those collisions' share suggests, partly since it rests on modes with little other scattering, which are sampled coarsely. Tunnelling between modes gives 44% of it, or 0.14 W/(m K), which is left out of the shares of the heat above. Our own correction for the longest sound waves, which phono3py's mesh samples poorly, gives 7% of the conductivity. In grains of 100 nm, whose walls scatter every phonon, it is 0.30 W/(m K), or 94% as much. That includes 0.14 W/(m K) of tunnelling, which was calculated again with the walls' scattering added to the modes' widths. Of the heat in those grains, tunnelling aside, half is carried below 23 cm⁻¹ and nine tenths below 57, and the lowest three branches carry 64%. With tunnelling, the conductivity within such a grain is 0.32 W/(m K) along a, 0.31 along b and 0.29 along c. Tunnelling isn't calculated again for the mean values without four-phonon scattering and with one isotope of each element, but is held at 0.14 W/(m K).", "By the fitted force constants, the lowest optical mode at Γ is 22 cm⁻¹, moving the atoms mostly along a, with 58% of its kinetic energy on Cs (57% on Cs1) and 37% on Br (29% on Br1); and the lowest mode of the waves that double the cell, at q = (0, 1/2, 1/2), is 18 cm⁻¹, moving the atoms mostly along a, with 45% of its kinetic energy on Br (25% on Br2 and 20% on Br3), 30% on Cs (30% on Cs2), 15% on Nb and 11% on S. Under 40 cm⁻¹ the fit can be off by tens of cm⁻¹, and can hide a weak instability. A mode can be low because its atoms are heavy, so these shares needn't show which atom is held most loosely.", "At 600 K its phonons are strongly damped. Heat then also shifts their frequencies, which is left out, and can change the value by a third or more.", "A separate calculation of its harmonic spectrum, by frozen waves, found no imaginary mode at its own wavevectors."]}, "run_times": {"this_property": ["Drawing of randomly displaced supercells: 1 s on 4 vCPUs (Intel Xeon).", "r²SCAN+rVV10 single point, 74 runs: from 13 s (60 atoms, 4 k-points) to 53 s (100 atoms, 2×2×2 k-mesh) on 16 vCPUs, summing to 30 min.", "r²SCAN DFPT permittivity and Born charges with their ground state (20 atoms, 24 k-points, further k-points of its own for the field's response): 22 s on 16 vCPUs (AMD EPYC).", "phono3py and FourPhonon, phonon Boltzmann transport with three-phonon scattering and randomly sampled four-phonon processes, after a fit of force constants to given forces (20 atoms, 270 three-phonon q-points): 4.7 min on 16 vCPUs (AMD EPYC).", "Together these used 9.3 vCPU-hours."]}}